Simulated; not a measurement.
{"formula": "Li5CuF8", "space_group": "R-3m", "property": "effective masses", "method": {"name": "r²SCAN without spin–orbit coupling or phonons, as the bare bands' conductivity masses, averaged over each edge's carriers at 300 K", "program": "The DFT code and BoltzTraP2 26.3.1"}, "notes": ["A carrier's mass is the harmonic mean over directions.", "The distance to the next band is the least at one k-point, among the states within 0.1 eV of the edge.", "The masses are averaged over magnetic domains.", "The moments are held in their order, which a real crystal may have lost at 300 K. Another order, even of nearly the same energy, can halve or double a heavy mass.", "The remaining notes are on the crystal's structure and ground state.", "r²SCAN can choose the wrong magnetic order, or give one to a crystal that really has none."], "caution": "Some of these results are doubtful; see the notes after them.", "structure": {"cell": {"a": 5.709, "c": 14.452}, "sites": [["Li", "6c", 0, 0, 0.359], ["Li", "9d", 0.5, 0, 0.5], ["Cu", "3a", 0, 0, 0], ["F", "6c", 0, 0, 0.2338], ["F", "18h", 0.1545, 0.8455, 0.0772]], "relaxed_in": "r²SCAN", "starting_structure": "a calculated one from the Materials Project"}, "values": {"electron_mass_mₑ": 5.0, "electron_masses_by_direction_mₑ": {"in the ab plane": 5.2, "along c": 4.8}, "electron_density_of_states_mass_mₑ": 5.7, "effective_density_of_conduction_states_at_300_K_per_cm3": 3.4e+20, "distance_to_the_next_conduction_band_of_its_spin_eV": 0.08, "hole_mass_mₑ": 6.3, "hole_masses_by_direction_mₑ": {"in the ab plane": 5.3, "along c": 10}, "hole_density_of_states_mass_mₑ": 8.8, "effective_density_of_valence_states_at_300_K_per_cm3": 6.5e+20, "distance_to_the_next_valence_band_of_its_spin_eV": 0.0}, "ground_state": {"method": "r²SCAN", "program": "dft", "energy_above_hull_meV_per_atom": 9, "magnetic_order": "antiferromagnetic"}, "notes_on_the_results": {"notes": ["Two bands of one spin meet at the valence top, to within 5 meV.", "The gap of these bands, 1.87 eV, is well under HSE06's, 3.58, but HSE06 can overstate the gaps of such compounds, so either may be the nearer.", "The magnetic cell is twice as large as the crystal's primitive cell. That folds the bands, so the next band can be the same one, brought from another wavevector.", "The remaining notes are on the crystal's structure and ground state.", "Learned potentials relaxed some other structures of this formula and put them higher, and DFT didn't calculate them, so one may still be lower.", "Without a U, the gap in r²SCAN of a compound with moments on an open d shell can be several times too narrow."], "on_the_method": {"known_error": "We have no test on magnets or on bands as narrow as its electrons' and holes', whose masses depend strongly on the functional, and whose real carriers often hop as small polarons."}}, "run_times": {"this_property": ["r²SCAN single point with band energies, 5 runs (28 atoms, 216 k-points, spin-polarised): from 21 s (bands at 63 k-points) to 47 s (bands at 320 k-points) on 16 vCPUs (AMD EPYC), summing to 3.1 min.", "BoltzTraP2, band interpolation and Boltzmann transport (28 atoms, 26 bands, 502 irreducible k-points): 10 s on 4 vCPUs (AMD EPYC).", "Together these used 51 vCPU-minutes."]}}